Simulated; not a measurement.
{"formula": "CaZrV2O8", "space_group": "I-4m2", "property": "point defect", "of": {"defect": "Mo on V's site", "site": ["V", "2b", 0, 0, 0.5]}, "method": {"name": "HSE06 supercell at one k-point, with the atoms held where r²SCAN left them after a search in PBEsol, and corrected for its size", "program": "VASP 6.6.1, with our DFT code for the band gap and the permittivities, and pydefect 0.10.1 for the correction"}, "notes": ["Only the nearest neighbours are listed, so longer bonds may be left out.", "In such a compound of V, HSE06's gap may be too wide as well as too narrow, and the levels' depths err with it.", "The remaining notes are on the crystal's structure and ground state.", "In our tests on thirteen oxides of pentavalent V, the gap in r²SCAN was from 13% narrower than the measured one to 30% wider, and more often wider."], "caution": "Some of these results are doubtful; see the notes after them.", "structure": {"cell": {"a": 7.011, "c": 6.143}, "sites": [["Ca", "2a", 0, 0, 0], ["Zr", "2c", 0, 0.5, 0.25], ["V", "2b", 0, 0, 0.5], ["V", "2d", 0, 0.5, 0.75], ["O", "8i", 0.1964, 0, 0.6649], ["O", "8i", 0.3219, 0, 0.0612]], "relaxed_in": "r²SCAN", "starting_structure": "a calculated one from the Materials Project"}, "values": {"host_band_gap_eV": 3.98, "stable_charges": [1, 0], "further_charges_may_be_stable": true, "transition_levels": [{"charges": "+1/0", "above_valence_band_eV": null, "below_conduction_band_eV": null}]}, "ground_state": {"method": "r²SCAN", "program": "our DFT code", "energy_above_hull_meV_per_atom": 0, "magnetic_order": "none"}, "notes_on_the_results": {"notes": ["Charges from +1 to −1 were calculated, in a supercell of 72 atoms whose images lie 9.9 Å apart. There, at one mean-value k-point, away from Γ, VASP relaxed ten defect structures with PBEsol, and then, with r²SCAN, the best at each charge that the defect held. A relaxation stops, often at its first step in the second functional, once it is predicted to gain under 4 meV more in the first or 8 meV in the second, and that gain is counted. One that runs out of steps may have up to 50 meV left. The size correction (after Kumagai and Oba) uses a static permittivity of 13 to 21 by axis. Of two sites it is on the one that is lowest at a charge of +1, by 0.00 eV in PBEsol. Its other charges were started only there, and on another site its levels may differ.", "VASP then ran HSE06 on two of the defect's structures and on the perfect cell, with the atoms held. Those are the states that were stable in r²SCAN or might become so, with any other spin that lay lowest in PBEsol but that neither of the two could hold, and the hybrid hasn't tested any other charge. The valence-band top is the perfect cell's highest level, moved by r²SCAN's step from its k-point to the true top, and the gap of 4.0 eV is HSE06's by our DFT code.", "As the Fermi level rises through the gap, the defect's charge goes from +1 to 0. (+1/0) isn't settled: at a charge of 0, the study in r²SCAN, with self-interaction taken out, traps its electron, and the hybrid binds it less than that study does, and by under 0.6 eV if at all, on a structure from that study. It isn't known whether the defect can turn negative.", "Counting from the valence-band top, the study from r²SCAN's energies, in the same gap, has (+1/0) at 3.55 eV. That study's energy at a charge of 0 isn't plain r²SCAN's, whose self-interaction tends to spread a carrier. The trapped electron's energy is taken from its orbital, as calculated in the same structure without that carrier.", "At a charge of +1, it has 4 O at 1.75 Å, where V had 4 O at 1.71 Å.", "With self-interaction taken out, the study in r²SCAN traps an electron 0.44 eV from the conduction-band bottom, at a charge of 0. Methods can differ by half an eV or more on such a carrier, even on one structure.", "Where Mo has a partly filled d or f shell, its levels are less sure, since its structures and spins come from semilocal functionals, and a hybrid too can misplace such a shell. At a charge of −1 the extra electrons spread widely from each of the search's usual starting structures that settled in PBEsol, whose conduction band lies too low. So three distorted starting structures were relaxed again at a k-point where that band lies 0.28 eV higher. None gave a settled structure with those electrons localised in the gap. A DX centre isn't ruled out.", "These further numbers aren't settled. A state at a charge of 0 isn't counted, since a carrier is bound less than in r²SCAN with its self-interaction taken out. If it is counted, then by HSE06's own states, at +1 and 0, (+1/0) lies 0.13 eV below the conduction-band bottom.", "No starting structure put a second electron into the first one's distortion, so a state with two may lie lower than any here, which would deepen its level or add one."], "on_the_method": {"known_error": "Twenty donors' levels were 0.13 eV from measured ones on average, but the eight deeper than 0.1 eV were 0.3 off and the worst 1.2."}}, "run_times": {"this_property": ["Our DFT code, r²SCAN single point (12 atoms, 4×4×4 k-mesh): 4 s on 4 vCPUs (AMD EPYC 9R45).", "Our DFT code, HSE06 single point with band energies (12 atoms, 4×4×4 k-mesh, bands at 1 k-point): 28 s on 16 vCPUs (AMD EPYC).", "Our DFT code, r²SCAN single point with band energies (12 atoms, 5×5×5 k-mesh, bands at 4 k-points): 8 s on 4 vCPUs (AMD EPYC).", "Our DFT code, r²SCAN DFPT Γ-point phonons, permittivity and Born charges with their ground state (12 atoms, 5×5×5 k-mesh, further k-points of its own for the field's response): 1.8 min on 4 vCPUs (Intel Xeon Platinum 8488C).", "pydefect, finite-size charge corrections, 17 runs: 2 to 3 s each on 4 vCPUs, summing to 35 s.", "Its runs, timed or not, include those on the perfect crystal, and the semilocal search for the defect's structures."]}}